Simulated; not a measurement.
{"formula": "Y2OS2", "space_group": "P2_1/c", "property": "point defect", "of": {"defect": "F on O's site"}, "method": {"name": "r²SCAN supercell at one k-point, searched from several starting structures in PBEsol, corrected for its size, and set against HSE06's band edges", "program": "VASP 6.6.1, with our DFT code for the band edges and the permittivity, and pydefect 0.10.1 for the correction"}, "notes": ["Charges from +1 to −1 were calculated, in a supercell of 60 atoms whose images lie 9.7 Å apart. There, at one mean-value k-point, away from Γ, VASP relaxed ten defect structures with PBEsol, and then, with r²SCAN, the best at each charge that the defect held. A relaxation stops, often at its first step in the second functional, once it is predicted to gain under 4 meV more in the first or 8 meV in the second, and that gain is counted. One that runs out of steps may have up to 50 meV left. The size correction (after Kumagai and Oba) uses a static permittivity of 15.8 to 17.3 by axis.", "The remaining notes are on the crystal's structure and ground state.", "The gap in r²SCAN is typically 20 to 30% too narrow, by our tests."], "caution": "Some of these results are doubtful; see the notes after them.", "structure": {"cell": {"a": 8.282, "b": 6.89, "c": 6.866, "beta": 99.48}, "sites": [["Y", "4e", 0.0757, 0.1444, 0.3217], ["Y", "4e", 0.3612, 0.5541, 0.2497], ["O", "4e", 0.1166, 0.0872, 0.6494], ["S", "4e", 0.1801, 0.6335, 0.5758], ["S", "4e", 0.4241, 0.2234, 0.4694]], "relaxed_in": "r²SCAN", "starting_structure": "a measured one from the Crystallography Open Database"}, "values": {"host_band_gap_eV": 3.58, "stable_charges": [1, 0], "further_charges_may_be_stable": true, "transition_levels": [{"charges": "+1/0", "above_valence_band_eV": null, "below_conduction_band_eV": null}], "formation_energy_with_fermi_level_at_valence_band_top_eV": {"+1": -2.25, "0": null}, "formation_energy_with_fermi_level_in_mid_gap_eV": -0.45, "growth_for_these_energies": {"favours_the_defect": "most", "chemical_potentials_from_elements_at_0_K_eV": {"F": -5.37, "O": -5.46}, "in_equilibrium_with": ["the phases into which the crystal would decompose, in its place", "solid Y₂S₃ (structure by analogy)", "solid Y₂O₂S from the Materials Project", "solid Y₃S₄ (structure by analogy)", "solid YSF from the Materials Project"]}, "unpaired_electrons": {"+1": 0, "0": 1}}, "ground_state": {"method": "r²SCAN", "program": "our DFT code", "energy_above_hull_meV_per_atom": 11, "magnetic_order": "none"}, "notes_on_the_results": {"notes": ["Aligned by the mean electrostatic potential, HSE06's valence-band top lies 0.43 eV below r²SCAN's, and its conduction-band bottom 0.19 eV above r²SCAN's, whose gap is 2.97 eV with the supercell's settings. Unless it is said below, a deep level stays put while those edges move, so its depth changes by that edge's shift.", "It isn't known whether the defect can turn negative.", "At a charge of +1, it has 4 Y at 2.34 to 2.43 Å and 1 O at 2.82 Å, where O had 4 Y at 2.25 to 2.29 Å and 1 O at 2.84 Å. At a charge of 0 the defect has the localised electron. It is shared by two Y, which close from 3.81 to 3.56 Å and hold 32% and 26% of its orbital.", "These energies put the crystal 11 meV per atom above its competing phases of other formulas, which is within the functional's error, so it is taken as level with them, which narrows the chemical potentials' range or fixes them.", "The following capture's numbers are only for information, and aren't settled, since the energy of one of its two charges isn't. At a charge of 0 the defect can capture a hole from the valence-band top, which frees 3.18 eV. The atoms then move, by 2.4 amu^½ Å in mass-weighted distance, and give 0.55 eV to phonons, so the emission peaks at 2.63 eV. Of that relaxation, 0.19 eV is the correction for the cell's size, mostly for the ions' polarisation beyond it. The motion and its forces are only those within the cell. By the forces that set off that motion, the phonons' mean energy is 32 meV, and so the Huang–Rhys factor is 17. That makes the band 0.31 eV wide at half its height in the cold, and 0.42 eV at 300 K. The two states' parabolas cross 3.2 eV up, which is the classical barrier to capture without light. Any error in HSE06's gap passes into these energies.", "At a charge of −1 the extra electrons spread widely from each of the search's usual starting structures that settled in PBEsol, whose conduction band lies too low. So four distorted starting structures were relaxed again at a k-point where that band lies 0.06 eV higher. None gave a settled structure with those electrons localised in the gap. A DX centre isn't ruled out.", "At a charge of 0 the electron is loosely trapped. In our tests such ones came out up to 1.1 eV deeper than in HSE06, so that charge's energy and levels aren't settled.", "These numbers aren't settled, and are only for information. With the Fermi level at the valence-band top, the formation energy came out at 0.93 eV at a charge of 0. A localised carrier's energy is from an orbital of the distorted cell without it, and moves with its band edge from r²SCAN to HSE06. Counted from the valence-band top, the runs put the level (+1/0) at 3.18 eV.", "F₂ and O₂ are taken as no richer than at 1000 K and 1 bar, and all else is at 0 K. With the Fermi level less than 2.25 eV above the valence-band top its energy is below zero, so it would form until it had pushed the Fermi level back.", "Only the nearest neighbours are listed, so longer bonds may be left out. HSE06 often makes so wide a gap too narrow, by a few tenths of an eV or, in the widest, by over 2 eV, so levels may lie further from one edge or both than is given, and one just inside the true gap may be missed. The edges' error also passes into the formation energies of charged states, and of those with a shallow or localised carrier."], "on_the_method": {"known_error": "Twenty donors' levels were 0.15 eV from measured ones on average, but the seven deeper than 0.1 eV were 0.4 off and the worst 1.4; formation energies were 0.5 eV off for Schottky and Frenkel pairs, nearly all in halides, and a like calculation of neutral oxygen vacancies was 0.8 eV off."}}, "run_times": {"this_property": ["Our DFT code, r²SCAN single point (20 atoms, 24 k-points): 11 s on 4 vCPUs (AMD EPYC).", "Our DFT code, HSE06 single point with band energies (20 atoms, 24 k-points, bands at 1 k-point): 1.8 min on 16 vCPUs (AMD EPYC).", "Our DFT code, r²SCAN single point with band energies (20 atoms, 54 k-points, bands at 4 k-points): 18 s on 4 vCPUs (AMD EPYC).", "Our DFT code, r²SCAN DFPT Γ-point phonons, permittivity and Born charges with their ground state (20 atoms, 24 k-points, further k-points of its own for the field's response): 55 s on 16 vCPUs (AMD EPYC).", "pydefect, finite-size charge corrections, 12 runs: 2 to 4 s each on 4 vCPUs, summing to 30 s.", "Its runs, timed or not, include those on the perfect crystal, and any on an element, but not those behind its hull of competing phases."]}}